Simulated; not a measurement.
{"molecule": "toluene", "what": "The cross section and rate for the ionisation of toluene by electrons, with its polarisability, in the gas", "formula": "C7H8", "smiles": "Cc1ccccc1", "about": "Each species is calculated as one molecule in vacuum, in its lowest form found. Molecules are chosen to fill series, and some have never been made.", "series": ["The ions of the benzenes PhX, in the gas"], "method": {"structure": "The lowest form found of the neutral, a singlet, from starts that the learned potential OrbMol-v2 proposed. It was relaxed in ωB97X-D3(BJ), in PySCF.", "cross_section": "The binary-encounter-Bethe (BEB) model of Kim and Rudd (Phys. Rev. A 50, 3954), a formula with no fitted constant, on the binding and kinetic energies of Hartree–Fock orbitals from PySCF 2.15.1. Those are in def2-TZVP. The level with the largest share (100%) of the orbital that ωB97X-D3(BJ)'s ion lacks is moved to ωB97M-V's vertical ionisation energy, as is any that lies above that, and the others keep Hartree–Fock's energies, which are often too deep. The rates depend strongly on those levels, so they're rougher than the peak. It's the total over all the ions that a collision gives, but leaves out excitation followed by autoionisation. Orbitals of like energies are listed together.", "on_G₀W₀'s_levels": "The same sum, on ωB97X-D3(BJ)'s orbitals in that basis, with their binding energies from PySCF's G₀W₀ (density-fitted, by analytic continuation), and with no level moved. Each estimates a band of the photoelectron spectrum, without spin–orbit coupling, though beyond about 20 eV a real band often breaks up into satellites. Levels that DFT puts deeper than 40 eV only keep DFT's energies, and are marked so. A level's make-up is Löwdin's, in the free atoms' orbitals.", "dipole_and_polarisability": "ωB97M-V without its VV10 term, in PySCF, with all electrons in x2c-TZVPPall and diffuse functions. The polarisability is the electronic part alone, from the dipole in small static fields."}, "checks_against_measurements": ["On 13 measured peak cross sections of main-group molecules (etchants, CO2 and halides of Si, Ga, Ge and Sn), BEB on Hartree–Fock's levels is off by a mean of 1.54 Å² (20.6%), and it misses the limits that were set beforehand (20% in values, 50% in their differences, and 85% of those with the right sign). Its mean signed error is -9.8%, and its largest is 3.71 Å². Its differences between related molecules are 38% off, and 10 of the 11 that are clearly not zero have the right sign. On those 13, BEB on G₀W₀'s levels is off by 22.7%, and misses the limits too. On 7 more (alcohols, oxides of nitrogen and C2H2), which are too few to judge, the two are off by 12.5% and 20.6%, or 16.1% and 19.5% with a rough value for SiMe4.", "The rates, and the cross sections away from the peak, aren't checked.", "On 240 measured photoelectron bands up to 20 eV, of 50 small closed-shell molecules with no metal (matched in order), G₀W₀ is off by a mean of 0.24 eV (1.6%) and at most 1.0 eV, which passes the limit of 3% that was set beforehand. On 58 measured first bands of closed shells, many with heavy atoms, G₀W₀ is off by a mean of 0.15 eV (1.3%) and at most 0.5 eV, which passes the limit of 3% that was set beforehand. Radicals' aren't checked.", "On 16 measured polarisabilities (of hydrides, halides, three metallocenes and OsO4), ωB97M-V is off by a mean of 0.31 Å³ (3.6%), which passes the limit of 6% that was set beforehand, as do its trends. Its mean signed error is -2.2%, and its largest is 0.93 Å³. Its differences between related molecules are 11% off, and 23 of the 23 that are clearly not zero have the right sign."], "vertical_ionisation_energy_eV": {"ωB97M-V": 8.84, "PBE0-D3(BJ)": 8.78, "r²SCAN-D4": 8.73, "B2GP-PLYP-D3(BJ)": 8.91, "CCSD(T)": 9.01}, "Hartree–Fock_orbitals_[binding_eV,kinetic_eV,electrons]": [[8.8, 28.9, 2, "moved to the ionisation energy"], [9.1, 27.8, 2], [13.2, 25.0, 2], [13.2, 38.1, 4], [14.6, 30.9, 2], [15.4, 34.1, 2], [15.6, 24.7, 2], [15.8, 32.2, 2], [17.1, 35.3, 4], [18.7, 26.7, 2], [21.6, 38.6, 2], [22.4, 38.2, 2], [25.3, 38.6, 2], [27.4, 42.1, 2], [28.3, 39.8, 2], [31.3, 39.0, 2], [305.6, 435.9, 14]], "BEB_cross_section_Å²": {"10 eV": 0.388, "12 eV": 1.14, "15 eV": 2.47, "20 eV": 5.6, "30 eV": 10.4, "50 eV": 14.5, "70 eV": 15.4, "100 eV": 15.0, "200 eV": 11.8, "500 eV": 6.93, "1000 eV": 4.19}, "its_peak": {"eV": 74, "Å²": 15.4}, "BEB_rate_coefficient_for_Maxwellian_electrons_m³_per_s": {"kT = 2 eV": {"value": 5.6e-16, "with_the_methods'_highest_and_lowest_ionisation_energies": [5.3e-16, 5.8e-16]}, "kT = 3 eV": {"value": 3.8e-15, "with_the_methods'_highest_and_lowest_ionisation_energies": [3.6e-15, 3.8e-15]}, "kT = 5 eV": {"value": 2.2e-14, "with_the_methods'_highest_and_lowest_ionisation_energies": [2.1e-14, 2.2e-14]}, "kT = 10 eV": {"value": 1.1e-13, "with_the_methods'_highest_and_lowest_ionisation_energies": [1.1e-13, 1.1e-13]}}, "on_G₀W₀'s_levels": {"G₀W₀_levels_[binding_eV,kinetic_eV,electrons,make-up]": [[8.9, 31.0, 2, "94% C 2p"], [9.2, 29.9, 2, "98% C 2p"], [12.1, 39.0, 4, "74% C 2p, 25% H 1s"], [12.3, 26.3, 2, "87% C 2p"], [13.6, 32.1, 2, "64% C 2p, 33% H 1s"], [14.0, 35.1, 2, "78% C 2p"], [14.4, 33.2, 2, "72% C 2p, 25% H 1s"], [14.5, 25.1, 2, "70% C 2p, 25% H 1s"], [15.5, 35.6, 4, "65% C 2p, 22% H 1s"], [17.1, 27.3, 2, "62% C 2p, 27% H 1s"], [19.1, 39.0, 2, "52% C 2p, 28% C 2s"], [19.7, 38.8, 2, "52% C 2p, 29% C 2s"], [22.1, 39.7, 2, "47% C 2s, 28% C 2p"], [23.3, 42.9, 2, "59% C 2s, 27% C 2p"], [24.3, 40.3, 2, "60% C 2s, 24% C 2p"], [26.4, 39.6, 2, "73% C 2s"], [279.6, 435.4, 14, "99% C 1s", "DFT's"]], "BEB_cross_section_Å²": {"10 eV": 0.329, "12 eV": 1.04, "15 eV": 2.81, "20 eV": 6.57, "30 eV": 12.1, "50 eV": 16.5, "70 eV": 17.3, "100 eV": 16.7, "200 eV": 13.1, "500 eV": 7.61, "1000 eV": 4.6}, "its_peak": {"eV": 72, "Å²": 17.3}, "BEB_rate_coefficient_for_Maxwellian_electrons_m³_per_s": {"kT = 2 eV": 5.7e-16, "kT = 3 eV": 4.1e-15, "kT = 5 eV": 2.5e-14, "kT = 10 eV": 1.2e-13}, "agreement": "Its first level, at 8.93 eV, is 1% above ωB97M-V's vertical ionisation energy. Its peak is 12% above that on Hartree–Fock's levels, and its rate at kT = 3 eV is 9% above theirs."}, "in_ωB97M-V": {"dipole_moment_D": 0.39, "mean_polarisability_Å³": 12.4}, "atoms_in_ωB97X-D3(BJ)_Å": "C 0.000 0.000 0.000; C -1.510 -0.020 0.010; C -2.244 1.145 0.271; C -3.640 1.134 0.250; C -4.329 -0.047 -0.032; C -3.610 -1.215 -0.292; C -2.214 -1.199 -0.270; H 0.416 -0.964 0.331; H 0.382 0.193 -1.017; H 0.395 0.789 0.657; H -1.713 2.074 0.497; H -4.193 2.055 0.456; H -5.422 -0.058 -0.044; H -4.139 -2.146 -0.512; H -1.659 -2.121 -0.471", "run_times": ["ωB97X-D3(BJ) relaxations of a neutral species, with its vibrations, and its single points in four functionals and with spin–orbit coupling, and its ions at that structure, its Hartree–Fock orbitals and its dipole in small fields, in PySCF (15 atoms): 259 s on 8 vCPUs (AMD EPYC).", "ωB97X-D3(BJ) single points of a neutral and its cation, with the neutral's Hartree–Fock orbitals and G0W0 levels, in PySCF (15 atoms): 63 s on 4 vCPUs (AMD EPYC)."]}